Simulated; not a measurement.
{"step": "Ru(CH3)Cp(CO)2* → Ru(CH2)Cp(CO)2* + H*", "covered_by": "NH*, 12 in the cell, or 7.5 a nm²", "abbreviations": {"Cp": "cyclopentadienyl, C5H5"}, "face": "Ru(0001)", "about": "Part of a network of reactions for the thermal atomic layer deposition of Ru on itself. The slab was cut from the crystal at rev-vdW-DF2's lattice (a = 2.711, c = 4.276 Å), and is 6.4 Å thick, with its lowest 50% of atoms held. In rev-vdW-DF2's tests of this slab with Cl, CO and an adatom, a finer k-mesh than the energies' moved an energy of adsorption by up to 0.01 eV (0.5%), a wider cell (where the site was the same) by 0.01 eV (0.6%), and more held layers by 0.07 eV (3.3%), where the percentages are of those energies' mean size.", "method": "Plane-wave PAW DFT in our DFT code. rev-vdW-DF2 made the structures and vibrations, from starts that learned potentials proposed, and r²SCAN+rVV10, optB88-vdW and RPBE are single points on those structures. optB88-vdW is close kin to rev-vdW-DF2, so their agreement shows little. RPBE has no dispersion, so it binds large fragments too weakly, to the slab and to each other. A star marks what is adsorbed. Energies are electronic, with no zero-point energy unless they say so. PET-MAD ran with D3 dispersion. The slab is Ru100, with its lowest 50 atoms held, in a cell of 1.59 nm² by 25 Å, with a dipole correction. Its k-mesh is 2×2 shifted for structures and 3×3 shifted for energies, which are extrapolated from a Gaussian smearing of 0.2 eV. Each energy had a search for lower electronic states. rev-vdW-DF2's also tested for a magnet, and the other methods have spin only where it found one. In a bond or a structure the slab's atoms are marked (s) and the layer's (l), and z is from the slab's highest atom under the layer alone. Atoms count as bonded within 1.22 times the sum of their covalent radii plus 0.1 Å, and hollows of different stacking aren't told apart. Wavenumbers are with the slab held still, so by the reduced mass the stretch of a bond to one of its atoms is too low, by up to about half where that atom is much the lighter. The layer is held still too, so the stretch of a heavy atom's bond to one of its light atoms can be several times too low. The layer's copies are spectators, and whatever the equation names is added to them. Every structure has that same count, which stay whole on the slab but are arranged anew, and its energy is taken against the layer alone, as its own search arranged it, which needn't be the lowest way. What is added can squeeze the spectators into the rest of a small cell, which can cost more than on a wide face at this coverage. Only a metal atom that is added, bare or in a complex, may bond to spectators, and not if one of its ligands is their like. Any other bond to one counts as another species, and so as another step. Whether such a layer would form, or last at a process's temperature, isn't tested here. Each reactant and product is at its lowest found, in a cell of its own with the whole layer. But Ru(CH3)Cp(CO)2* was sought by landing the free molecule, so a lower form may lie behind a barrier. A path may pass through such a form, and the values still count from the given one.", "the_layer_alone_in_rev-vdW-DF2": {"copies_by_their_bonds": {"N to 3 Ru": 12}}, "search": "The learned potential PET-MAD began 18 scans and 40 guesses with the bonds half made, tried tops in 64 further arrangements of the spectators, and refined the lowest. A further search put DFT's top on the clean face among the spectators. DFT tried only the lowest few paths, and a lower one may exist. Moves between sites, of the spectators too, are taken to be faster than the step.", "known_errors": ["Against 15 barriers of small molecules on Ru, Rh, Ir and NiAl, derived from measurements (three are those of functionals that match molecular beams, one of them RPBE), the mean absolute error was 0.41 eV (46% of the mean size) in rev-vdW-DF2, 0.50 (55%) in r²SCAN+rVV10, 0.35 (39%) in optB88-vdW and 0.16 (18%) in RPBE. On average rev-vdW-DF2 put the 7 from the gas 0.56 eV (77%) too low, the 5 splittings on the surface 0.29 eV (31%) too low and the 3 recombinations 0.28 eV (22%) too high. In rev-vdW-DF2, 29 differences between them of over 0.2 eV (0.87 on average) were 58% off, and 86% had the right sign. So rev-vdW-DF2 missed our pass mark (0.2 eV and 25%, with differences under 50% off and 85% right in sign). RPBE met it. Trends between faces are barely tested. No measured case had a halogen, a precursor or a large ligand, or was on Mo or a silicide.", "In all 26 whole reactions that were checked against tabulated enthalpies (of metal halides, carbonyls and RuO₄), all four methods put the way from the gaseous precursor to the film too far uphill, by a mean 1.6 to 1.9 eV a molecule (47% to 57% of the mean size). Their spread doesn't show this error, and how it's shared among the steps is unknown.", "That check is of clean faces. Among spectators only two values were checked, water's binding among O on Ru and CO's barrier to burning among O on Rh (with 0.44 of a layer, against the measured 0.5), and the mean absolute error was 0.18 eV (20% of the mean size) in rev-vdW-DF2, 0.33 (37%) in r²SCAN+rVV10, 0.18 (21%) in optB88-vdW and 0.27 (30%) in RPBE. These are too few for a pass.", "A lower arrangement may exist. A fragment that is no step's reactant has seldom had such a start.", "Of 161 random states and tops on covered faces, a search twice as long from another seed found one lower by over 0.1 eV for 29 (18%), by 1.12 eV at most, and only a higher one for 25. It found one for 1 of the 2 that had none.", "In 14 random cases with no spin in the narrower cells, VASP's r²SCAN+rVV10 gave the saddles' heights over their two ends within 0.008 eV of this program's on average (1.0% of their mean size), and 0.04 eV at worst."], "outcome": "The top is a saddle that was converged on DFT's forces, with a negative curvature along its mode. DFT relaxations from its two sides gave the structures before and after it. Those could stop at 0.05 eV/Å, so either may be a shelf and no true minimum.", "top_above_the_reactants_eV": {"covered": {"rev-vdW-DF2": 1.02, "r²SCAN+rVV10": 1.03, "optB88-vdW": 1.14, "RPBE": 1.18, "range": "0.16 eV, 15% of their mean size (0.12 eV without RPBE)"}, "clean": {"rev-vdW-DF2": 0.31, "r²SCAN+rVV10": 0.25, "optB88-vdW": 0.4, "RPBE": 0.4}}, "top_above_the_free_molecule_eV": {"covered": {"rev-vdW-DF2": -1.15, "r²SCAN+rVV10": -1.74, "optB88-vdW": -0.88, "RPBE": 1.87, "range": "3.61 eV, 256% of their mean size (0.86 eV without RPBE)", "signs": "differ, but only by RPBE's"}, "clean": {"rev-vdW-DF2": -2.52, "r²SCAN+rVV10": -3.08, "optB88-vdW": -2.24, "RPBE": -0.02}}, "rise_of_the_top_from_the_clean_face_eV": {"rev-vdW-DF2": 1.37, "r²SCAN+rVV10": 1.34, "optB88-vdW": 1.37, "RPBE": 1.88, "range": "0.54 eV, 36% of their mean size (0.03 eV without RPBE)", "signs": "agree"}, "entrance": "PET-MAD pressed the molecule through the layer onto the slab and lifted it off in several ways, and DFT relaxed only the highest point of the lowest one or two, with the height of its centre held and springs that keep its bonds from stretching far, which can raise it. A point whose layer then moved by over 0.8 Å is passed over, so the easiest way in may be lower. It lay 3.6 Å from the slab, and at -0.31 eV against the free molecule in rev-vdW-DF2. So no clear barrier over the gas was seen, but the potential may hide one further in.", "rates": {"about": "By transition-state theory, at kT/h over the highest in free energy of the top and the two sides, with no tunnelling, diffusion or count of equivalent paths. Where two fragments meet, a constant is per site, and is to be multiplied by both coverages. The adsorbate's atoms vibrate harmonically on a rigid slab, with imaginary modes and those under 50 cm⁻¹ raised to that, which understates the entropy of what is loosely bound. They leave out the layer's own vibrations and the entropy of its arrangements. The products apart have no energy here, so no rise to them is counted.", "°C": [200, 300, 400], "forward": {"rev-vdW-DF2_zero_point_change_to_the_top_eV": -0.14, "rev-vdW-DF2_prefactor_over_the_top_at_300_°C_per_s": "2.6e+12", "log10_rate_constant_per_s": {"rev-vdW-DF2": [3.0, 4.6, 5.8], "r²SCAN+rVV10": [2.9, 4.6, 5.8], "optB88-vdW": [1.7, 3.6, 4.9], "RPBE": [1.3, 3.2, 4.6], "range": [1.7, 1.4, 1.2], "range_without_RPBE": [1.3, 1.0, 0.9]}}, "from_the_gas": {"about": "Of an ideal gas that is trapped at every collision, and then either leaves or takes this step, on 15 sites a nm². It assumes a free way to where the path begins, which may be a ready hole in the layer, so the real chance may be orders of magnitude lower.", "collisions_per_site_and_s_at_10_Pa": [5200.0, 4800.0, 4400.0], "log10_chance_per_collision_if_the_way_in_is_free": {"rev-vdW-DF2": [0.0, 0.0, 0.0], "r²SCAN+rVV10": [0.0, 0.0, 0.0], "optB88-vdW": [0.0, 0.0, -0.1], "RPBE": [-25.3, -22.1, -19.7], "range": [25.3, 22.1, 19.7], "range_without_RPBE": [0.0, 0.0, 0.1]}}}, "in_rev-vdW-DF2": {"apart": {"Ru(CH3)Cp(CO)2*": "Ru to 3 Ru; C to 3 Ru (×2); O to 1 Ru (×2)"}, "along_the_path": {"before": {"eV_against_the_top_on_the_structures_mesh": -1.01, "parting_C2–H4_Å": 1.09, "bonded": "Ru to 3 Ru; C to 3 Ru (×2); O to 1 Ru (×2)"}, "top": {"eV_against_the_top_on_the_structures_mesh": 0.0, "parting_C2–H4_Å": 1.54, "bonded": "Ru to 3 Ru; C to 1 Ru; H to 2 Ru; C to 2 Ru (×2); O to 1 Ru (×2)"}, "after": {"eV_against_the_top_on_the_structures_mesh": -0.22, "parting_C2–H4_Å": 2.21, "bonded": "Ru to 3 Ru; C to 1 Ru; H to 3 Ru; C to 2 Ru (×2); O to 1 Ru"}}, "at_the_top": {"bonds_to_the_slab_Å": {"Ru1–Ru(s)": [2.72, 2.73, 2.81], "C2–Ru(s)": [2.19], "H4–Ru(s)": [1.74, 1.9], "C16–Ru(s)": [1.99, 2.26], "O17–Ru(s)": [2.3], "C18–Ru(s)": [1.97, 2.28], "O19–Ru(s)": [2.39]}, "own_bonds_Å": {"Ru1–C2": 2.09, "Ru1–C6": 2.36, "Ru1–C8": 2.31, "C6–C8": 1.43, "Ru1–C10": 2.24, "C8–C10": 1.43, "Ru1–C12": 2.23, "C10–C12": 1.43, "Ru1–C14": 2.29, "C6–C14": 1.43, "C12–C14": 1.43, "Ru1–C16": 2.07, "C16–O17": 1.24, "Ru1–C18": 2.11, "C18–O19": 1.23}, "bader_charge_e": -1.08, "bader_charges_e": {"Ru1": 0.65, "C2": -0.32, "C6": -0.1, "C8": -0.09, "C10": -0.1, "C12": -0.1, "C14": -0.09, "C16": 0.47, "O17": -1.11, "C18": 0.5, "O19": -1.12}, "work_function_eV": {"the_layer_alone": 3.21, "with_it": 3.08}, "wavenumbers_cm-1": "748i 47 60 74 95 109 124 134 175 250 257 276 287 317 326 341 366 389 396 423 485 534 564 572 589 659 774 789 800 810 810 821 867 875 947 988 992 1008 1037 1038 1105 1237 1335 1337 1348 1401 1405 1480 1493 1515 2923 3016 3090 3134 3141 3148 3155", "to_the_nearest_spectators_Å": ["H15–H(l) 2.27", "H4–N(l) 2.30", "H9–H(l) 2.37"], "structure_Å": "Ru1 0.00 0.00 2.24; C2 0.08 2.09 2.30; H3 -0.84 2.59 2.63; H4 0.84 2.90 1.24; H5 0.95 2.41 2.89; C6 -0.03 -2.15 3.22; H7 -0.03 -3.08 2.65; C8 1.12 -1.43 3.66; H9 2.16 -1.71 3.47; C10 0.70 -0.25 4.35; H11 1.35 0.49 4.80; C12 -0.74 -0.23 4.33; H13 -1.38 0.53 4.76; C14 -1.17 -1.40 3.62; H15 -2.20 -1.65 3.40; C16 -1.84 0.59 1.49; O17 -2.69 1.26 2.08; C18 1.93 0.47 1.53; O19 2.77 1.12 2.16; Ru(s) -1.33 -0.53 -0.08; Ru(s) 1.36 -0.53 -0.07; Ru(s) 0.02 1.85 0.12; Ru(s) 1.37 4.22 -0.03; Ru(s) -2.74 1.87 -0.14; Ru(s) 2.73 1.82 -0.12; H(l) -4.09 -2.02 2.19; N(l) -0.01 5.04 1.15; H(l) 4.12 -2.01 2.18"}}, "notes": ["In RPBE the reactant lies above the free molecule at this structure, so barriers and rates from that state mean little there."], "doubts": ["Some of these results are doubtful; see the notes after them."], "notes_on_the_results": {"doubts": ["On PET-MAD 16 of 112 starts of Ru(CH3)Cp(CO)2* on the clean face broke up, so it may split as it lands. Its state is only the lowest that stayed whole."]}, "run_times": ["a search for a fragment's layers with the learned potential PET-MAD (162 atoms): 2,599 s on 16 vCPUs (AMD EPYC).", "anneals by molecular dynamics, and relaxations with a learned potential, and not DFT (124 atoms): 93 s on one shared H100.", "relaxations with a learned potential, and not DFT (124 atoms): 1 s on one shared H100.", "rev-vdW-DF2 relaxation of a slab in our DFT code, 4 runs (124 atoms): 105 to 121 s each on 16 vCPUs (AMD EPYC).", "rev-vdW-DF2 single point on a slab in our DFT code, with a search for lower electronic states, 3 runs (124 atoms): 83 to 1,520 s each on 16 vCPUs (AMD EPYC).", "a search for a fragment's poses with the learned potential PET-MAD (119 atoms): 1,992 s on 16 vCPUs (Intel Xeon).", "a search for a step's saddles with the learned potential PET-MAD, 3 runs (119 to 143 atoms): 404 to 2,219 s each on 16 vCPUs (AMD EPYC, Intel Xeon).", "a search for a fragment's poses among spectators with the learned potential PET-MAD (143 atoms): 1,631 s on 16 vCPUs (AMD EPYC).", "rev-vdW-DF2 search for a saddle and its ends in our DFT code, with the learned potential PET-MAD choosing the steps, 3 runs (143 atoms): 929 to 2,721 s each on 16 vCPUs (AMD EPYC, Intel Xeon).", "r²SCAN+rVV10 single point on a slab in our DFT code, with a search for lower electronic states, 2 runs (124 to 143 atoms): 439 to 453 s each on 16 vCPUs (AMD EPYC).", "optB88-vdW single point on a slab in our DFT code, with a search for lower electronic states, 2 runs (124 to 143 atoms): 150 to 152 s each on 16 vCPUs (AMD EPYC).", "RPBE single point on a slab in our DFT code, with a search for lower electronic states, 2 runs (124 to 143 atoms): 127 to 132 s each on 16 vCPUs (AMD EPYC).", "a run of our DFT code that needed more memory (143 atoms): 1,186 s on 16 vCPUs (Intel Xeon).", "rev-vdW-DF2 single point on a slab in our DFT code, with a search for lower electronic states (143 atoms): 535 s on 32 vCPUs (Intel Xeon).", "rev-vdW-DF2 force constants of an adsorbate by finite differences in our DFT code, 4 runs (143 atoms): 864 to 1,482 s each on 16 vCPUs (AMD EPYC, Intel Xeon)."]}